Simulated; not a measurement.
{"formula": "La3GaO6", "space_group": "Cmc2_1", "property": "point defect", "of": {"defect": "interstitial H"}, "method": {"name": "HSE06 supercell at one k-point, with the atoms held where r²SCAN left them after a search in PBEsol, and corrected for its size", "program": "VASP 6.6.1, with our DFT code for the band gap and the permittivities, and pydefect 0.10.1 for the correction", "known_error": "Hydrogen's levels were 0.09 eV from measured ones on average in eight semiconductors, though in wide gaps it came out deep where a shallow state is also seen."}, "notes": ["Charges from +1 to −1 were calculated, in a supercell of 60 atoms whose images lie 9.5 Å apart. There, at one mean-value k-point, away from Γ, VASP relaxed eleven defect structures with PBEsol, and then, with r²SCAN, the best at each charge that the defect held. A relaxation stops, often at its first step in the second functional, once it is predicted to gain under 4 meV more in the first or 8 meV in the second, and that gain is counted. One that runs out of steps may have up to 50 meV left. The size correction (after Kumagai and Oba) uses a static permittivity of 16.4 to 18.5 by axis.", "Only its likeliest places were calculated, so a lower one may have been missed. Only the nearest neighbours are listed, so longer bonds may be left out.", "The remaining notes are on the crystal's structure and ground state.", "The gap in r²SCAN is typically 20 to 30% too narrow, by our tests."], "caution": "Some of these results are doubtful; see the notes after them.", "values": {"host_band_gap_eV": 5.48, "stable_charges": [1, -1], "transition_levels": [{"charges": "+1/-1", "above_valence_band_eV": 3.69, "below_conduction_band_eV": 1.79}]}, "structure": {"cell": {"a": 9.404, "b": 11.829, "c": 5.684}, "sites": [["La", "4a", 0, 0.1053, 0], ["La", "8b", 0.1937, 0.3929, 0.0375], ["Ga", "4a", 0, 0.3085, 0.5752], ["O", "4a", 0, 0.286, 0.2537], ["O", "4a", 0, 0.4547, 0.6992], ["O", "8b", 0.1516, 0.2402, 0.7365], ["O", "8b", 0.159, 0.0114, 0.2719]], "relaxed_in": "r²SCAN", "starting_structure": "a calculated one from the Materials Project"}, "ground_state": {"method": "r²SCAN", "program": "our DFT code", "energy_above_hull_meV_per_atom": 0, "magnetic_order": "none"}, "notes_on_the_results": {"notes": ["VASP then ran HSE06 on four of the defect's structures and on the perfect cell, with the atoms held. Those are the states that were stable in r²SCAN or might become so, and the hybrid hasn't tested any other charge. The valence-band top is the perfect cell's highest level, moved by r²SCAN's step from its k-point to the true top, and the gap of 5.5 eV is HSE06's by our DFT code.", "As the Fermi level rises through the gap, the defect's charge goes from +1 to −1. (+1/−1) lies 3.69 eV above the valence-band top and 1.79 eV below the conduction-band bottom. It takes more than one electron at once (negative U), and there the charge 0 lies 1.42 eV higher.", "Counting from the valence-band top, the study from r²SCAN's energies, in the same gap, has (+1/−1) at 3.53 eV.", "At a charge of +1, it has 1 O at 1.03 Å. At a charge of −1, it has 1 Ga at 1.73 Å and 2 La at 2.34 to 2.47 Å.", "Much of the conduction-band bottom lies on La, whose 4f levels r²SCAN misplaces, so the defect's levels are less sure than usual.", "HSE06 often makes so wide a gap too narrow, by a few tenths of an eV or, in the widest, by over 2 eV, so levels may lie further from one edge or both than is given, and one just inside the true gap may be missed."]}, "run_times": {"this_property": ["Our DFT code, r²SCAN single point (20 atoms, 32 k-points): 17 s on 4 vCPUs (AMD EPYC).", "Our DFT code, HSE06 single point with band energies (20 atoms, 16 k-points, bands at 1 k-point): 1.8 min on 16 vCPUs (AMD EPYC).", "Our DFT code, r²SCAN single point with band energies (20 atoms, 54 k-points, bands at 4 k-points): 24 s on 4 vCPUs (AMD EPYC).", "Our DFT code, r²SCAN DFPT Γ-point phonons, permittivity and Born charges with their ground state (20 atoms, 32 k-points, further k-points of its own for the field's response): 55 s on 16 vCPUs (AMD EPYC).", "pydefect, finite-size charge corrections, 19 runs: 2 to 4 s each on 4 vCPUs, summing to 45 s.", "Its runs, timed or not, include those on the perfect crystal, and the semilocal search for the defect's structures."]}}